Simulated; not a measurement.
{"title": "CF₂ inserting into the Si–O back bond of (*O)₃SiF, on α-cristobalite SiO₂(101) with 4.9 F per nm²", "sort": "insertion into a back bond", "process": "chemical etching, by neutral molecules or atoms in a vacuum, with no ions, light or solvent", "equation": "(*O)₃SiF + CF₂(g) → (*O)₂SiF–CF₂–*O", "notation": "A star marks an atom that is bound to the rest of the solid, a dot a dangling bond, and (g) one molecule or atom in the gas.", "surface": "α-cristobalite SiO₂(101) with 4.9 F per nm².", "molecules": ["CF₂, difluorocarbene"], "series": [{"series": "An insertion into one of a surface atom's bonds (the etchant: CF₂; the atom's end groups: F; the atom's bonds to the solid: 3; the kind of bond: one to the solid)", "what_changes": "the surface and its site, and where an atom has unlike bonds the one that breaks", "here": "α-cristobalite SiO₂(101) with 4.9 F per nm²; site 1; (*O)₃SiF; bond to *O (a back bond)"}, {"series": "An insertion into one of a surface atom's bonds (the etchant: CF₂; the surface: α-cristobalite SiO₂(101) with 4.9 F per nm²; the site: 1; the atom's end groups at first: F; the kind of bond: one to the solid; the earlier steps' gas: HF)", "what_changes": "the number of earlier steps on that atom", "here": "0, (*O)₃SiF, bond to *O (a back bond)"}], "method": {"slab": "The slab was cut from the bulk crystal, with two sheets of tetrahedra. Its lowest layers are held at the bulk's places, and their cut bonds are capped with H. Its top was annealed with the learned potential PET-MAD-S 1.6, and r²SCAN+rVV10 then chose among several forms. For this record DFT relaxed all but the 40 held atoms of the slab's 104 (Si₃₂H₈O₅₆F₈), in a periodic cell of 12.86 by 12.86 Å at 99° (1.63 nm²) that is 25 Å high. The cell's sides and the held atoms' places were set beforehand, with our DFT code, another plane-wave PAW code.", "dft": "Plane-wave PAW DFT in VASP 6.6.1, with a cutoff of 500 eV, the Γ point alone, Gaussian smearing of 0.01 eV and a dipole correction. Each gas is one molecule in a box, at the same cutoff. The PAW datasets are VASP's C_GW_new, F_GW_new, H_GW, O_GW_new and Si, whose projectors are applied in real space on slabs. Structures were converged on r²SCAN+rVV10's own forces, to 0.03 eV/Å unless a doubt says otherwise, by our optimiser, in which a learned potential only chooses the next point. Each energy is then a single point from a fresh start, with its total moment held at a whole number. Where a closed shell on a slab had orbitals that polarise easily, or a narrow gap, a start with opposed moments was tried too, and a triplet if that won, if the gap was narrow or, in r²SCAN+rVV10, if one atom had filled and empty levels close together. A molecule with a small gap was tried at other total moments. Other methods began from r²SCAN+rVV10's moments, and on a slab kept an open shell's total. The lowest state is given, and that search can miss a lower one. The values in HSE06-D3(BJ), rev-vdW-DF2 and RPBE are such single points on r²SCAN+rVV10's structures, and not those methods' own minima or saddles. RPBE has no dispersion term, so can put a state that dispersion binds, as it does a large adsorbed molecule, far too high. Short launches in RPBE start each run, seed its spins, and print the charges of r²SCAN+rVV10's orbitals, which they then hold still. Their energies and forces, of which VASP can warn, aren't used. HSE06's exact exchange is on VASP's coarser grid (PRECFOCK = Fast), which by an estimate puts about 1% of such cases off by 0.02 to 0.05 eV, or over 10% of a small value.", "search": "Paths were searched with the potential PET-MAD (PET-MAD-S 1.6, learned from r²SCAN without spin), with D3(BJ) added. From 3 choices of reacting atoms it relaxed 103 poses with the bonds half made, tried to climb from 9 of them to saddles, and drove the bonds from 10 other starts, and found 9 paths, repeats included. 4 of the lowest paths were then tried in DFT. The record gives one that runs downhill from the gas if there is one, and otherwise the lowest, preferring those without side reactions. Each saddle has a negative curvature in DFT, and was followed down on both sides. A lower path, or another reaction altogether, may exist. Any barrier between the gas and the path's start wasn't searched for in DFT. Beside those counts, a second search from 30 new starts, with another learned potential, offered DFT one further path. The path that is given came from it. The lowest product was also sought by a second search, from new starts.", "clusters": "A value “on a cluster” is the slab's in HSE06-D3(BJ), plus the named method's less HSE06-D3(BJ)'s on CH5F3O3Si2, which is cut from each structure around the reacting atoms, with H on its 5 cut bonds. A gas is its own cluster. Those runs are PySCF's, all-electron and scalar-relativistic (X2C), with density fitting and no counterpoise correction. The functionals are in x2c-TZVPPall with added diffuse functions, and the VV10 and rVV10 terms are evaluated on densities that were converged without them. CCSD(T) is on restricted Hartree–Fock orbitals in x2c-TZVPPall, with a frozen core, and without the empty natural orbitals that MP2 and HSE06 hardly fill. MP2 adds those orbitals and the step to x2c-QZVPPall with diffuse functions, without extrapolating. Whatever the cluster leaves out, such as most of a molecule's binding by dispersion, stays the hybrid's. As a test of the cut, the change from r²SCAN+rVV10 to HSE06-D3(BJ) in the barrier differs by 0.00 eV between cluster and slab, or 0% of that value. In six steps of deposition, ωB97M-V's values on a cluster lay a mean 0.07 eV (6%) from its values on the whole slab in our DFT code, mostly binding more, and 0.19 eV (25%) for one adsorption.", "zero_point_terms": "They are harmonic, from the vibrations of 9 atoms at and around the reacting bonds, with all the others held. DFT's are from central differences of 0.03 Å, which soften the turning of an X–H, so that a free H₂'s or HF's reads up to about 200i cm⁻¹. "}, "known_errors": ["Where 17 saddles from the same search were set against experiments, mostly for small molecules on silicon and metals, r²SCAN+rVV10's energy from the gas was off by 0.38 eV on average (70% of their mean size), and too low in 16. Against seven measured activation energies of eliminations from silanes, halodisilanes and germanes in the gas, r²SCAN+rVV10 with zero-point terms was off by 0.18 eV on average (8%), and missed our mark on the changes between like reactions (0.28 eV off, or about 100% of their mean size). On those molecules ωB97M-V (7%) and CCSD(T) (5%) met our marks. These checks, and any counts of repeated searches, are from calculations in our DFT code, another code. The quickest 26 of 28 steps that were searched afresh in both codes had the same sort of outcome, though in one a search found only a part of the path. Their r²SCAN+rVV10 barriers and other energies differed by a mean 0.018 eV (under 2%), and by at most 0.05 eV but for two reaction energies (0.13 and 0.28 eV), whose searches probably found different products. The other 2 weren't compared.", "In a random 44 steps with a whole barrier, a harder search from another seed moved that by a mean 0.04 eV (3%), and lowered no highest saddle by over 0.05 eV, but in two it found only a barrier 0.3 or 0.5 eV (5 or 48%) higher. Of eight with a partial or stray path, it lowered one by 1.05 eV (75% of those barriers' mean). Of 11 with no barrier, it gave a saddle in one. ", "Energies are electronic ones, extrapolated to no smearing, with no zero-point, thermal or entropy terms and no spin–orbit coupling. They hold for this slab and coverage, and the slab's size wasn't varied for this case."], "reacting_bonds": {"mechanism_searched": "The bond parts, and CF₂ bridges its two atoms.", "site_and_mechanism": "directly", "bonds_to_form": ["Si81–C105", "O85–C105"], "bonds_to_break": ["Si81–O85"]}, "outcome": "One saddle was found on the path.", "values": [{"quantity": "barrier", "definition": "The energy of the saddle less that of the path's start.", "eV": {"r²SCAN+rVV10": 0.52, "CCSD(T) on a cluster": 0.9, "HSE06-D3(BJ)": 0.59, "rev-vdW-DF2": 0.48, "RPBE": 0.76, "ωB97M-V on a cluster": 0.79}, "agreement": "The slab's 3 methods with dispersion span 0.11 eV, or 21% of r²SCAN+rVV10's value.", "zero_point_term_to_add_eV": {"r²SCAN+rVV10": 0.04}}, {"quantity": "saddle's energy from the gas", "definition": "The energy of the saddle less that of the reactants apart. It's negative where the saddle lies below the gas's level.", "eV": {"r²SCAN+rVV10": 0.27, "CCSD(T) on a cluster": 0.72, "HSE06-D3(BJ)": 0.4, "rev-vdW-DF2": 0.29, "RPBE": 0.83, "ωB97M-V on a cluster": 0.6}, "agreement": "The slab's 3 methods with dispersion agree on the sign, and span 0.13 eV, or 48% of r²SCAN+rVV10's value. RPBE, without dispersion, has the same sign as r²SCAN+rVV10.", "zero_point_term_to_add_eV": {"r²SCAN+rVV10": 0.06}}, {"quantity": "reverse barrier", "definition": "The energy of the saddle less that of the path's end.", "eV": {"r²SCAN+rVV10": 1.01, "CCSD(T) on a cluster": 1.06, "HSE06-D3(BJ)": 1.08, "rev-vdW-DF2": 0.94, "RPBE": 0.77, "ωB97M-V on a cluster": 1.03}, "agreement": "The slab's 3 methods with dispersion span 0.14 eV, or 14% of r²SCAN+rVV10's value.", "zero_point_term_to_add_eV": {"r²SCAN+rVV10": -0.05}}, {"quantity": "largest rise", "definition": "Each method's own largest rise from one state to a later one, between the reactants and the products, among the states that it calculated. In r²SCAN+rVV10 it's from the path's start to the saddle.", "eV": {"r²SCAN+rVV10": 0.52, "CCSD(T) on a cluster": 0.9, "HSE06-D3(BJ)": 0.59, "rev-vdW-DF2": 0.48, "RPBE": 0.83, "ωB97M-V on a cluster": 0.79}, "agreement": "The slab's 3 methods with dispersion span 0.11 eV, or 21% of r²SCAN+rVV10's value.", "zero_point_term_to_add_eV": {"r²SCAN+rVV10": 0.04}}, {"quantity": "adsorption energy", "definition": "The energy of the path's start less that of the reactants apart. It's negative where the gas binds, before it reacts. Only places near the reacting sites were searched.", "eV": {"r²SCAN+rVV10": -0.25, "CCSD(T) on a cluster": -0.18, "HSE06-D3(BJ)": -0.19, "rev-vdW-DF2": -0.2, "RPBE": 0.07, "ωB97M-V on a cluster": -0.19}, "agreement": "The slab's 3 methods with dispersion agree on the sign, and span 0.06 eV, or 24% of r²SCAN+rVV10's value. RPBE, without dispersion, has the opposite sign to r²SCAN+rVV10.", "zero_point_term_to_add_eV": {"r²SCAN+rVV10": 0.02}}, {"quantity": "reaction energy", "definition": "The energy of the path's end less that of the reactants apart. It's negative where the step releases energy. The product is the minimum in which this path ends, and may not be the lowest.", "eV": {"r²SCAN+rVV10": -0.74, "CCSD(T) on a cluster": -0.34, "HSE06-D3(BJ)": -0.69, "rev-vdW-DF2": -0.65, "RPBE": 0.07, "ωB97M-V on a cluster": -0.43}, "agreement": "The slab's 3 methods with dispersion agree on the sign, and span 0.09 eV, or 12% of r²SCAN+rVV10's value. RPBE, without dispersion, has the opposite sign to r²SCAN+rVV10.", "zero_point_term_to_add_eV": {"r²SCAN+rVV10": 0.11}}], "rate_constants": {"about": "log₁₀ of rates in s⁻¹ over one saddle at one site, by harmonic transition-state theory. Each takes its method's energies, and r²SCAN+rVV10's quantum vibrations of the atoms that the zero-point terms cover, with those under 50 cm⁻¹ raised to that. The spread is that of the methods with dispersion. It isn't the whole error, since tunnelling, other paths, anharmonic motion and the other atoms' entropy are left out. None is given where a barrier is too low for the theory, or from a molecule that the method binds by under 3kT. They haven't been checked against measurements, and aren't rates of growth or etching.", "tables": [{"of": "From the gas over the saddle. It's for a free site and an ideal gas at 1 Torr, and holds while adsorbed molecules mostly desorb again. None is given where they would mostly fill the site.", "rates": [{"celsius": 25, "log10_per_second": {"r²SCAN+rVV10": -4.9, "CCSD(T) on a cluster": -12.4, "HSE06-D3(BJ)": -7.0, "rev-vdW-DF2": -5.1, "RPBE": -14.4, "ωB97M-V on a cluster": -10.5}, "spread_in_decades": 7.5}, {"celsius": 250, "log10_per_second": {"r²SCAN+rVV10": -2.4, "CCSD(T) on a cluster": -6.7, "HSE06-D3(BJ)": -3.6, "rev-vdW-DF2": -2.5, "RPBE": -7.8, "ωB97M-V on a cluster": -5.6}, "spread_in_decades": 4.3}, {"celsius": 600, "log10_per_second": {"r²SCAN+rVV10": -0.9, "CCSD(T) on a cluster": -3.4, "HSE06-D3(BJ)": -1.6, "rev-vdW-DF2": -1.0, "RPBE": -4.1, "ωB97M-V on a cluster": -2.8}, "spread_in_decades": 2.5}]}, {"of": "From the path's start over the saddle. The molecule can desorb instead, so this doesn't rank gases by how readily they react.", "rates": [{"celsius": 25, "log10_per_second": {"r²SCAN+rVV10": 1.5, "CCSD(T) on a cluster": -5.0, "HSE06-D3(BJ)": 0.3, "rev-vdW-DF2": 2.1, "RPBE": null, "ωB97M-V on a cluster": -3.2}, "spread_in_decades": 7.1}, {"celsius": 250, "log10_per_second": {"r²SCAN+rVV10": 5.3, "CCSD(T) on a cluster": 1.6, "HSE06-D3(BJ)": 4.6, "rev-vdW-DF2": 5.6, "RPBE": null, "ωB97M-V on a cluster": 2.6}, "spread_in_decades": 4.0}, {"celsius": 600, "log10_per_second": {"r²SCAN+rVV10": 7.3, "CCSD(T) on a cluster": null, "HSE06-D3(BJ)": null, "rev-vdW-DF2": null, "RPBE": null, "ωB97M-V on a cluster": null}}]}, {"of": "Backwards from the path's end over the saddle.", "rates": [{"celsius": 25, "log10_per_second": {"r²SCAN+rVV10": -3.3, "CCSD(T) on a cluster": -4.1, "HSE06-D3(BJ)": -4.5, "rev-vdW-DF2": -2.1, "RPBE": 0.9, "ωB97M-V on a cluster": -3.7}, "spread_in_decades": 2.4}, {"celsius": 250, "log10_per_second": {"r²SCAN+rVV10": 3.9, "CCSD(T) on a cluster": 3.4, "HSE06-D3(BJ)": 3.2, "rev-vdW-DF2": 4.6, "RPBE": 6.2, "ωB97M-V on a cluster": 3.6}, "spread_in_decades": 1.4}, {"celsius": 600, "log10_per_second": {"r²SCAN+rVV10": 7.7, "CCSD(T) on a cluster": 7.4, "HSE06-D3(BJ)": 7.3, "rev-vdW-DF2": 8.1, "RPBE": 9.1, "ωB97M-V on a cluster": 7.6}, "spread_in_decades": 0.8}]}]}, "notes": ["A separate search over sites and conformers found no product of this equation alone that lies more than 0.05 eV below this path's."], "states": {"about": "All of these are r²SCAN+rVV10's, unless a key names another method. An atom's number is its place in the cell, and a bonded neighbour is any atom within about 1.3 times the sum of the covalent radii, which at a saddle can be a mere contact. Energies count from the surface before the step, with any arriving gas far away. An imaginary wavenumber is from DFT's curvature along a direction that the optimiser's model gave, so its size is roughly a lower limit. Stiff vibrations are the harmonic ones above 1300 cm⁻¹, of the atoms around the reacting bonds alone. A slab's gap and edges are those of the whole thin slab at its k-points, surface states and underside included, so they aren't the material's own. Where a molecule has no bound empty level, its LUMO is a state of its box. The dipole is the whole cell's, and is positive where its positive end is on top. Bader's charges are from VASP's smooth valence density, in basins that critic2 found, and in tests lay up to 0.23 e from those of our DFT code (about 6% of Si's, and 10% of H's). ", "in_order": [{"state": "the surface before the step", "is": "a minimum", "lengths_Å": {"Si81–O85": 1.61}, "bonded_neighbours_Å": {"Si81": "F101 1.57, O85 1.61, O78 1.61, O57 1.62", "O85": "Si81 1.61, Si61 1.61"}, "bader_charges_e": {"Si81": 3.26, "O85": -1.61}, "gap_eV": {"r²SCAN+rVV10": 7.07, "HSE06-D3(BJ)": 8.23}, "band_edges_from_the_vacuum_eV": {"r²SCAN+rVV10": {"highest_filled": -9.39, "lowest_empty": -2.32}, "HSE06-D3(BJ)": {"highest_filled": -10.3, "lowest_empty": -2.07}}, "dipole_e_Å": -1.08, "angles_deg": {"Si81–O85–Si61": 140}}, {"state": "the arriving gas", "is": "a molecule of CF₂", "bonded_neighbours_Å": {"C105": "F107 1.31, F106 1.31"}, "bader_charges_e": {"C105": 1.35}, "homo_lumo_gap_eV": {"r²SCAN+rVV10": 4.25, "HSE06-D3(BJ)": 5.7}}, {"state": "the path's start", "is": "a minimum", "energy_eV": -0.25, "lengths_Å": {"Si81–C105": 3.69, "O85–C105": 3.39, "Si81–O85": 1.61}, "bonded_neighbours_Å": {"Si81": "F101 1.57, O85 1.61, O78 1.61, O57 1.62", "O85": "Si81 1.61, Si61 1.61", "C105": "F107 1.30, F106 1.30"}, "bader_charges_e": {"Si81": 3.26, "O85": -1.62, "C105": 1.36, "sum over the atoms from the gas": 0.02}, "gap_eV": {"r²SCAN+rVV10": 4.25, "HSE06-D3(BJ)": 5.72}, "dipole_e_Å": -0.95}, {"state": "the saddle", "is": "a saddle", "energy_eV": 0.27, "lengths_Å": {"Si81–C105": 1.92, "O85–C105": 1.7, "Si81–O85": 1.83}, "angles_deg": {"O85–Si81–C105": 54, "Si81–O85–C105": 66}, "imaginary_wavenumber_per_cm": 200, "stiff_vibrations_per_cm": [1318], "bonded_neighbours_Å": {"Si81": "F101 1.60, O78 1.62, O57 1.65, O85 1.83, C105 1.92", "O85": "Si61 1.65, Si81 1.83, C105 1.70", "C105": "F107 1.31, F106 1.31, O85 1.70, Si81 1.92"}, "bader_charges_e": {"Si81": 3.23, "O85": -1.41, "C105": 1.17, "sum over the atoms from the gas": -0.17}, "gap_eV": {"r²SCAN+rVV10": 6.48, "HSE06-D3(BJ)": 7.66}, "dipole_e_Å": -0.94}, {"state": "the path's end", "is": "a minimum", "energy_eV": -0.74, "lengths_Å": {"Si81–C105": 1.9, "O85–C105": 1.37, "Si81–O85": 2.7}, "bonded_neighbours_Å": {"Si81": "F101 1.57, O78 1.61, O57 1.61, C105 1.90", "O85": "C105 1.37, Si61 1.62", "C105": "F107 1.36, F106 1.38, O85 1.37, Si81 1.90"}, "bader_charges_e": {"Si81": 3.14, "O85": -1.41, "C105": 1.21, "sum over the atoms from the gas": -0.11}, "gap_eV": {"r²SCAN+rVV10": 6.62, "HSE06-D3(BJ)": 7.77}, "dipole_e_Å": -1.15}]}, "structures": {"about": "Positions in Å of the reacting groups and the atoms that hold them, with the vacuum along +z. The minima and saddles are r²SCAN+rVV10's. The slab is periodic in its plane, so two bonded atoms may be printed a cell apart.", "the path's start": "O57 5.33 11.00 11.77; Si61 7.47 13.94 11.81; O78 3.90 13.09 12.37; Si81 5.19 12.23 12.81; O85 6.52 13.13 12.82; F101 4.97 11.68 14.26; C105 4.97 15.16 15.05; F106 4.29 16.17 15.51; F107 5.51 14.61 16.10", "the saddle": "O57 5.40 11.16 11.69; Si61 7.51 13.96 11.79; O78 3.83 13.08 12.41; Si81 5.01 12.13 12.97; O85 6.56 13.09 12.82; F101 4.47 10.99 13.96; C105 5.75 13.31 14.29; F106 5.47 14.59 14.39; F107 6.61 13.00 15.22", "the path's end": "O57 5.30 10.91 11.77; Si61 7.73 13.95 11.69; O78 3.74 12.91 12.40; Si81 4.78 11.84 12.98; O85 7.25 12.92 12.84; F101 4.11 10.95 14.09; C105 6.22 12.83 13.73; F106 5.81 14.10 14.08; F107 6.70 12.26 14.86"}, "run_times": ["search for the step's paths with the learned potential PET-MAD and D3(BJ) (107 atoms): 2,042 s on 16 vCPUs (AMD EPYC).", "starts for a second search with the learned potential PET-MAD and D3(BJ) (107 atoms): 303 s on 8 vCPUs (AMD EPYC).", "searches for saddles and their ends with a learned potential, and not DFT (107 atoms): 79 s on one shared H100.", "single points on a second search's paths with the learned potential PET-MAD and D3(BJ) (107 atoms): 28 s on 4 vCPUs (AMD EPYC).", "search for the lowest product with the learned potential PET-MAD and D3(BJ) (107 atoms): 313 s on 16 vCPUs (Intel Xeon).", "first guesses at the step's saddles with the learned potential PET-MAD and D3(BJ) (107 atoms): 247 s on 16 vCPUs (Intel Xeon).", "relaxations with a learned potential, and not DFT (107 atoms): 36 s on one shared H100.", "checks of the proposed structures with the learned potential PET-MAD and D3(BJ) (107 atoms): 20 s on 8 vCPUs (AMD EPYC).", "single points of a molecule or a capped cluster in HSE06-D3(BJ), ωB97M-V, r²SCAN+rVV10, in a triple-zeta basis, in PySCF, 5 runs (3 to 14 atoms): 28 to 134 s each on 8 vCPUs (AMD EPYC, Intel Xeon).", "CCSD(T) of a molecule or a capped cluster in a triple-zeta basis, with MP2 in a quadruple-zeta one, in PySCF, 2 runs (3 to 11 atoms): 13 to 132 s each on 8 vCPUs (AMD EPYC).", "CCSD(T) of a molecule or a capped cluster in a triple-zeta basis, with MP2 in a quadruple-zeta one, in PySCF, 3 runs (14 atoms): 393 to 611 s each on 16 vCPUs (AMD EPYC, Intel Xeon)."]}